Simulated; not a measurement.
{"formula": "SrPd2In", "space_group": "R-3m", "property": "electric field gradients and quadrupole couplings", "method": {"name": "r²SCAN", "program": "our DFT code", "known_error": "In our tests on 74 crystals, 83 quadrupole couplings of various elements lay typically 10% from the measured ones, and within 25% four times in five, though small ones can be far off."}, "notes": ["The gradients are for atoms at rest. Vzz is the tensor's principal value of largest size. A coupling is the size of eQVzz/h, for the isotope's tabulated quadrupole moment Q (Stone, IAEA, INDC(NDS)-0833, 2021).", "Spin–orbit coupling is left out, which can move the gradients at and beside In. In our tests it moved some heavy elements' by next to nothing, and Bi's in Bi₂Se₃ by over half.", "The gradient at Pd is what is left of large parts that cancel. In our repeats of gradients over 0.3 × 10²¹ V/m² that passed our other checks, our DFT code's and VASP's sizes differed by over a quarter at 3 of 36 sites of Pd and 12 of 55 of Pt."], "caution": "Some of these results are doubtful; see the notes after them.", "values": {"sites": {"Sr": {"Vzz_1e21_V_per_m2": -7.35, "asymmetry": 0.0, "isotope": "87Sr", "quadrupole_coupling_size_MHz": 54.2, "highest_NQR_line_MHz": 9.04}, "Pd": {"Vzz_1e21_V_per_m2": 8.25, "asymmetry": 0.0, "isotope": "105Pd", "quadrupole_coupling_size_MHz": 132, "highest_NQR_line_MHz": 39.5}, "In": {"Vzz_1e21_V_per_m2": 20.1, "asymmetry": 0.0, "Vzz_axis": "along c", "isotope": "115In", "quadrupole_coupling_size_MHz": 374, "highest_NQR_line_MHz": 62.4}}}, "structure": {"cell": {"a": 4.627, "c": 15.512}, "sites": [["Sr", "3a", 0, 0, 0], ["Pd", "6c", 0, 0, 0.1985], ["In", "3b", 0, 0, 0.5]], "relaxed_in": "r²SCAN", "starting_structure": "a calculated one from the Alexandria database"}, "ground_state": {"method": "r²SCAN", "program": "our DFT code", "energy_above_hull_meV_per_atom": 15, "magnetic_order": "none"}, "notes_on_the_results": {"notes": ["By Löwdin's projections, In's p orbital along the axis of Vzz holds 0.66 electrons, and the two across it 0.77 each on average. These counts move charge from anions to cations, so they compare only between sites with like neighbours, and to about 0.03 electron. In our tests an imbalance of under 0.2 electron followed the gradient poorly.", "At Sr and Pd, a coarser mesh of k-points may change the gradient by up to a quarter, or by 0.04 × 10²¹ V/m² where it is small."]}, "run_times": {"this_property": ["Our DFT code, r²SCAN single point with electric field gradients, 2 runs (4 atoms): 11 s (5,324 k-points) and 19 s (12,096 k-points) on 16 vCPUs (AMD EPYC).", "Our DFT code, r²SCAN single point (4 atoms, 2,560 k-points): 24 s on 4 vCPUs (AMD EPYC).", "Together these used 9.6 vCPU-minutes."]}}